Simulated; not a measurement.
{"formula": "MoS2", "space_group": "P6_3/mmc", "property": "point defect", "of": {"defect": "interstitial H"}, "method": {"name": "HSE06 supercell at one k-point, with the atoms held where r²SCAN+rVV10 left them after a search in PBEsol, and corrected for its size", "program": "VASP 6.6.1, with our DFT code for the band gap and the permittivities, our DFT code for the search for higher spins, and pydefect 0.10.1 for the correction", "known_error": "This sort of defect wasn't checked systematically, but donors' levels deeper than 0.1 eV were 0.3 eV from measured ones on average, and anion vacancies' 0.5 eV."}, "notes": ["Charges from +1 to −1 were calculated, in a supercell of 54 atoms whose images lie 9.5 Å apart. There, at one mean-value k-point, away from Γ, VASP relaxed ten defect structures with PBEsol, and then, with r²SCAN+rVV10, the best at each charge that the defect held. A relaxation stops, often at its first step in the second functional, once it is predicted to gain under 4 meV more in the first or 8 meV in the second, and that gain is counted. One that runs out of steps may have up to 50 meV left. The size correction (after Kumagai and Oba) uses a static permittivity of 4.2 to 13.5 by axis.", "Only the nearest neighbours are listed, so longer bonds may be left out.", "The remaining notes are on the crystal's structure and ground state.", "A crystal with this formula and space group has been made, but this one began from another, predicted structure, and needn't have the same arrangement of atoms.", "The gap in r²SCAN+rVV10 is typically 20 to 30% too narrow, by our tests."], "caution": "Some of these results are doubtful; see the notes after them.", "values": {"host_band_gap_eV": 1.75, "stable_charges": [1, 0, -1], "transition_levels": [{"charges": "+1/0", "above_valence_band_eV": 1.33, "below_conduction_band_eV": 0.41}, {"charges": "0/-1", "above_valence_band_eV": null, "below_conduction_band_eV": null}]}, "structure": {"cell": {"a": 3.171, "c": 13.567}, "sites": [["Mo", "2c", "1/3", "2/3", 0.25], ["S", "4e", 0, 0, 0.1353]], "relaxed_in": "r²SCAN+rVV10", "starting_structure": "a calculated one from the Alexandria database"}, "ground_state": {"method": "r²SCAN+rVV10", "program": "our DFT code", "energy_above_hull_meV_per_atom": 24, "magnetic_order": "none"}, "notes_on_the_results": {"notes": ["The perfect crystal gains by a distortion that a defect or a carrier set off in another calculation, so it is probably unstable at 0 K, and these numbers are for the undistorted form.", "VASP then ran HSE06 on three of the defect's structures and on the perfect cell, with the atoms held. Those are the states that were stable in r²SCAN or might become so, and the hybrid hasn't tested any other charge. The valence-band top is the perfect cell's highest level, moved by r²SCAN's step from its k-point to the true top, and the gap of 1.7 eV is HSE06's by our DFT code.", "As the Fermi level rises through the gap, the defect's charge goes from +1 to 0, then −1. (+1/0) lies 1.33 eV above the valence-band top and 0.41 eV below the conduction-band bottom.", "At a charge of +1, it has 1 S at 1.43 Å. At a charge of 0, with one unpaired electron and 74% of the atoms' spin on one Mo, it has 1 S at 1.39 Å. At a charge of −1, it has 1 S at 1.43 Å.", "Where a closed shell's last filled and first empty orbitals lay close in energy and were at least partly localised, our DFT code relaxed it in r²SCAN+rVV10 both without spin and as a triplet. For the charge of −1, where they lay 0.32 eV apart, the triplet lies 0.47 eV higher than the closed shell once the spread carriers have moved with the band edges (0.35 eV higher before). Our DFT code then ran HSE06 on both spins, each held at its own structure in r²SCAN+rVV10. In HSE06 the triplet at −1 is 0.39 eV higher than the closed shell. At the closed shell's structure instead, the triplet puts a carrier into a band. No state with opposed spins and no net moment was sought.", "At one or more charges, the potentials at the distant atoms, on which the correction for the supercell's size is aligned, disagree among themselves. So that correction is unusually uncertain there, and the values that it's likeliest to spoil aren't given.", "The remaining notes are on the crystal's structure and ground state.", "The crystal lies 24 meV per atom above another structure of this formula, a measured one (COD 1531960) in space group P6_3/mmc too but with its atoms arranged differently."]}, "run_times": {"this_property": ["Our DFT code, r²SCAN single point, 2 runs (6 atoms): 5 s (98 k-points) and 6 s (432 k-points) on 4 vCPUs (AMD EPYC).", "Our DFT code, r²SCAN single point with band energies, 4 runs (6 atoms): from 4 s (98 k-points, bands at 16 k-points) to 6 s (98 k-points, bands at 67 k-points) on 4 vCPUs (AMD EPYC), summing to 20 s.", "Our DFT code, HSE06 single point with band energies (6 atoms, 162 k-points, bands at 1 k-point): 23 s on 16 vCPUs (AMD EPYC).", "Our DFT code, r²SCAN DFPT Γ-point phonons, permittivity and Born charges with their ground state (6 atoms, 162 k-points, further k-points of its own for the field's response): 35 s on 4 vCPUs (AMD EPYC).", "pydefect, finite-size charge corrections, 16 runs: 2 to 4 s each on 4 vCPUs, summing to 42 s.", "Our DFT code, r²SCAN+rVV10 relaxation of a supercell's atoms, to compare its spins, 2 runs (55 atoms, 1 k-point): 22 s (1 step) and 4.4 min (spin-polarised, 4 steps) on 4 vCPUs (Intel Xeon).", "Our DFT code, HSE06 single point of a supercell, to compare its spins, 3 runs (55 atoms, 1 k-point): from 1.9 min to 28 min (spin-polarised) on 4 vCPUs (Intel Xeon), summing to 35 min.", "Its runs, timed or not, include those on the perfect crystal, and the semilocal search for the defect's structures."]}}